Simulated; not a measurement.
{"subject": "A step of wet etching: the Si–O bond of SiF₃–OSi(OH)₃, attacked in water by OH⁻, with no further water molecules", "context": "The cluster is a free molecule that stands for one site of SiO₂, with no lattice to hold it. The etchant is met in TMAH, KOH and ammonia baths. Clusters and etchants are crossed systematically, so this needn't be a workable etch, and one step's rate isn't a film's etch rate.", "cluster_smiles": "O[Si](O)(O)[O:2][Si:1](F)(F)F", "etchant_smiles": "[OH-:3]", "numbered_atoms": "1 is the centre, 2 leaves it, and 3 or an atom like it attacks. Protons on N, O, S and halogens are free to move, so the names are of the starting forms.", "total_charge": -1, "method": {"search": "A learned potential (OrbMol-v2), with a correction for the solvent that we fitted to DFT, searched at random for the complexes, intermediates and saddles, with protons passing directly or by way of the other molecules. It kept only paths on which the named etchant breaks the named bond, though a water may bind the centre too, and which leave the cluster's other bonds whole. So an attack by another of the molecules, on another bond or on a capping group may be faster. Most of that search ran on a quicker network that we taught to copy the potential, which then refined the lowest. All structures are closed shells, so no path by way of radicals, or of the solid's own electrons and holes, was searched.", "structures_and_vibrations": "B3LYP-D4 in PySCF, in a C-PCM continuum of water with SMD's radii (but at least 2 Å for metals), then converged the lowest candidates, followed each saddle downhill to both its ends by relaxations in short steps, and gave the vibrations, by differences of its forces. Its basis is def2-SVP on H to F, and def2-TZVP on heavier atoms without the main groups' f functions, with diffuse functions on N, chalcogens and halogens. Every structure, vibration and energy here is from DFT or beyond. ", "energies": "Final energies are single points by PySCF, in the def2-TZVPD basis with density fitting, in SMD's continuum of water at 25 °C, with SMD18's radii for Br and I and at least 2 Å for each metal. Elements past Kr have def2's scalar-relativistic core potentials, and there is no other relativity, no spin–orbit coupling and no counterpoise correction. The second continuum is C-PCM, with 1.2 times the van der Waals radii (1.32 Å for H, and at least 2.4 Å for metals) and no surface tensions. The values in a vacuum are on the same structures. There most ions with two or more negative charges don't bind their last electrons, which only the basis holds in. CCSD(T) is a composite estimate of its basis limit in a vacuum, with ωB97M-V's solvation energy added: Hartree–Fock in quadruple zeta, MP2's correlation extrapolated from triple and quadruple zeta (both by PySCF), and Psi4's DLPNO-CCSD(T) less its local MP2 in triple zeta, with its normal cut-offs, but for a tight one on pairs and looser ones on triples. The bases are jun-cc-pV(n+d)Z for H, B to F and Al to Cl, cc-pwCVnZ for the d block, and aug-cc-pwCVnZ less its highest diffuse shell for the heavier p block, with core potentials from Cu on. The d block's outer cores and the heavier p block's d shells are correlated, and other cores are frozen. On 14 small reactions of ours, the local approximation was 0.014 eV (0.6% of their mean size) from canonical CCSD(T) on average, and at most 0.04 eV (3%), and bound every complex a little too weakly.", "charges_and_bond_orders": "Charges, Wiberg's bond orders (both in intrinsic atomic orbitals) and frontier levels are ωB97M-V's in SMD. Atoms are numbered by their lines in that point's own structure, and angles are in degrees.", "free_energies": "A free energy adds to each method's energy the zero-point and thermal terms of a rigid rotor and harmonic oscillator, with Grimme's free-rotor entropy for soft modes, at 1 mol/L. Each state is the lowest arrangement that was found for it, with no symmetry number or entropy of conformers, so values are for one bond. Changes of conformer and of hydrogen bonds, the moves of protons away from an intermediate's centre or within the reactants' and products' complexes, and a metal's uptake of water are all taken to be fast.", "barriers_and_rates": "The barrier is the largest rise in free energy along the path, from the separate reactants, their complex, or any intermediate that is reached before that rise's top. B3LYP-D4, with estimated thermal terms, judges which minima off the path are so reached. But where such a minimum seemed deep enough to raise the barrier, and its way in lay within about 30 kJ/mol of that top, ωB97M-V at 25 °C settles it for all methods. Every method's barrier is along the path that is lowest by ωB97M-V, which needn't be its own lowest. Rates are Eyring's, with no tunnelling or recrossing. The continuum is that of pure water at 25 °C at every temperature, which is a rough stand-in for a hot or concentrated bath, and its own entropy is counted in the energy. Bringing molecules together costs a gas's entropy here, so a barrier from the separate reactants probably grows too fast with temperature, by roughly 15 kJ/mol in 100 K, and these rates give no reliable activation energy."}, "known_errors": "These calculations missed their check against measurements, in every method. On 31 measured rates of molecules in water, ωB97M-V's barriers are 13 kJ/mol (17%) off on average, which is over a hundredfold in rate. It orders 49 of 53 clearly different pairs of molecules' rates rightly, but its differences are about as far off as the measured ones are large. Against 19 etch rates of Si, Ge and their compounds, each taken as one site's barrier, it's 27 kJ/mol (30%) off, and orders only 16 of 21 clear pairs rightly, so it doesn't predict selectivities. Its 22 activation energies are 30 kJ/mol (51%) too low on average. No molecule tested an oxidation, fluoride's attack on Si, or any bond of Si or Ge but Si–O, and nothing tested HfO₂, ZrO₂, a low-k film or any III–V compound but AlN. For Si–O bonds, ωB97M-V's barriers are 13 kJ/mol (19%) too high on average for four methylsiloxanes with H₃O⁺ and OH⁻, but 30 (30%) too low against six etch rates of silica. The continuum alone hydrates a small ion too weakly, so with few waters the separate reactants lie too high, by tens of kJ/mol where there are none, and the levels above them are too low. The barrier can still be much higher, with so little water to carry a proton or hydrate the group that leaves. Water's own path also runs in such a bath, so a barrier above water's doesn't mean that this etchant slows the step. In our own tests, three new searches in place of the one, with an earlier and less thorough way of following them up, moved 102 barriers by 4 kJ/mol (6%) on average, 13 of them by over 10, and by at most 26. Converging and vibrating the structures again in a triple-zeta basis on every atom moved 21 smaller cases' barriers by 1.2 kJ/mol (1.4%) on average, and by at most 4. The forces leave out the grid's response. Adding it, on a finer grid, moved 34 structures' free energies by 0.3 kJ/mol on average (0.4% of a typical barrier), and by at most 3.", "separate_reactants": {"about": "The zero of every level is the cluster alone at 1 mol/L, and the etchant together with its waters at 1 mol/L, each in the continuum.", "cluster": {"centre": "Si6", "centre's_charge": 2.16, "centre's_neighbours": [{"atoms": "Si6–O5", "group": "O(Si), which leaves", "length_ang": 1.58, "bond_order": 0.79, "charge": -1.03, "hydrogen_bonds_accepted": 0}, {"atoms": "Si6–F7", "group": "F", "length_ang": 1.584, "bond_order": 0.66, "charge": -0.57, "hydrogen_bonds_accepted": 0, "angle_from_the_leaving_atom": 112}, {"atoms": "Si6–F8", "group": "F", "length_ang": 1.582, "bond_order": 0.67, "charge": -0.57, "hydrogen_bonds_accepted": 0, "angle_from_the_leaving_atom": 111}, {"atoms": "Si6–F9", "group": "F", "length_ang": 1.584, "bond_order": 0.66, "charge": -0.57, "hydrogen_bonds_accepted": 0, "angle_from_the_leaving_atom": 112}], "highest_filled_eV": -11.769, "lowest_empty_eV": 0.443, "imaginary_modes_counted_as_real_per_cm": ["36i"]}, "etchant_with_its_waters": {"molecules": "OH⁻", "highest_filled_eV": -9.125}}, "mechanism": "associative: the centre takes a new group, and the bond breaks afterwards", "lowest_path_found": [{"point": "the reactants' complex", "molecules": "Si₂H₂O₄F₃⁻ + H₂O", "free_energy_at_25_C_kJ_per_mol": {"ωB97M-V": -63.6, "PBE0-D3(BJ)": -66.2, "r²SCAN-D4": -70.1, "LC-ωPBE-D3(BJ)": -61.2, "CCSD(T)": -63.4, "ωB97M-V in C-PCM": -84.2}, "energy_without_thermal_terms_by_ωB97M-V_kJ_per_mol": -103.2, "centre": "Si6", "centre's_charge": 2.13, "centre's_neighbours": [{"atoms": "Si6–O5", "group": "O(Si), which leaves", "length_ang": 1.569, "bond_order": 0.84, "charge": -1.03, "hydrogen_bonds_accepted": 0}, {"atoms": "Si6–F7", "group": "F", "length_ang": 1.592, "bond_order": 0.65, "charge": -0.57, "hydrogen_bonds_accepted": 0, "angle_from_the_leaving_atom": 111}, {"atoms": "Si6–F8", "group": "F", "length_ang": 1.588, "bond_order": 0.65, "charge": -0.57, "hydrogen_bonds_accepted": 0, "angle_from_the_leaving_atom": 113}, {"atoms": "Si6–F9", "group": "F", "length_ang": 1.589, "bond_order": 0.65, "charge": -0.57, "hydrogen_bonds_accepted": 0, "angle_from_the_leaving_atom": 114}]}, {"point": "saddle 1", "what": "Between the two ends of its descents, Si6–O10 forms and H13 moves from O10 to O4.", "unstable_mode_per_cm": "89i", "that_mode_mostly_changes": ["Si6–O10"], "free_energy_at_25_C_kJ_per_mol": {"ωB97M-V": -57.8, "PBE0-D3(BJ)": -57.8, "r²SCAN-D4": -64.5, "LC-ωPBE-D3(BJ)": -53.0, "CCSD(T)": -54.2, "ωB97M-V in C-PCM": -80.6}, "energy_without_thermal_terms_by_ωB97M-V_kJ_per_mol": -101.6, "centre": "Si6", "centre's_charge": 2.1, "centre's_neighbours": [{"atoms": "Si6–O5", "group": "O(Si), which leaves", "length_ang": 1.578, "bond_order": 0.82, "charge": -1.03, "hydrogen_bonds_accepted": 0}, {"atoms": "Si6–F7", "group": "F", "length_ang": 1.613, "bond_order": 0.62, "charge": -0.59, "hydrogen_bonds_accepted": 0, "angle_from_the_leaving_atom": 105}, {"atoms": "Si6–F8", "group": "F", "length_ang": 1.593, "bond_order": 0.64, "charge": -0.57, "hydrogen_bonds_accepted": 0, "angle_from_the_leaving_atom": 118}, {"atoms": "Si6–F9", "group": "F", "length_ang": 1.594, "bond_order": 0.64, "charge": -0.57, "hydrogen_bonds_accepted": 0, "angle_from_the_leaving_atom": 118}, {"atoms": "Si6–O10", "group": "OH₂", "length_ang": 2.585, "bond_order": 0.13, "charge": -0.81, "hydrogen_bonds_accepted": 0, "angle_from_the_leaving_atom": 82}]}, {"point": "intermediate 1", "what": "an adduct", "molecules": "Si₂H₄O₅F₃⁻", "free_energy_at_25_C_kJ_per_mol": {"ωB97M-V": -135.0, "PBE0-D3(BJ)": -132.2, "r²SCAN-D4": -136.8, "LC-ωPBE-D3(BJ)": -134.7, "CCSD(T)": -128.5, "ωB97M-V in C-PCM": -163.5}, "energy_without_thermal_terms_by_ωB97M-V_kJ_per_mol": -184.0, "centre": "Si6", "centre's_charge": 2.0, "centre's_neighbours": [{"atoms": "Si6–O5", "group": "O(Si), which leaves", "length_ang": 1.661, "bond_order": 0.66, "charge": -1.03, "hydrogen_bonds_accepted": 0}, {"atoms": "Si6–F7", "group": "F", "length_ang": 1.747, "bond_order": 0.46, "charge": -0.64, "hydrogen_bonds_accepted": 1, "angle_from_the_leaving_atom": 91}, {"atoms": "Si6–F8", "group": "F", "length_ang": 1.689, "bond_order": 0.51, "charge": -0.66, "hydrogen_bonds_accepted": 0, "angle_from_the_leaving_atom": 92}, {"atoms": "Si6–F9", "group": "F", "length_ang": 1.643, "bond_order": 0.59, "charge": -0.61, "hydrogen_bonds_accepted": 0, "angle_from_the_leaving_atom": 117}, {"atoms": "Si6–O10", "group": "OH", "length_ang": 1.666, "bond_order": 0.72, "charge": -0.92, "hydrogen_bonds_accepted": 0, "angle_from_the_leaving_atom": 122}]}, {"point": "saddle 2", "what": "Between the two ends of its descents, Si6–O5 breaks and H14 moves from O10 to O5.", "unstable_mode_per_cm": "172i", "that_mode_mostly_changes": ["O5–H14", "O5–Si6"], "free_energy_at_25_C_kJ_per_mol": {"ωB97M-V": -48.3, "PBE0-D3(BJ)": -47.7, "r²SCAN-D4": -54.3, "LC-ωPBE-D3(BJ)": -43.0, "CCSD(T)": -43.6, "ωB97M-V in C-PCM": -72.2}, "energy_without_thermal_terms_by_ωB97M-V_kJ_per_mol": -89.6, "centre": "Si6", "centre's_charge": 2.09, "centre's_neighbours": [{"atoms": "Si6–O5", "group": "O(Si), which leaves", "length_ang": 2.576, "bond_order": 0.12, "charge": -1.12, "hydrogen_bonds_accepted": 1}, {"atoms": "Si6–F7", "group": "F", "length_ang": 1.594, "bond_order": 0.64, "charge": -0.57, "hydrogen_bonds_accepted": 0, "angle_from_the_leaving_atom": 82}, {"atoms": "Si6–F8", "group": "F", "length_ang": 1.597, "bond_order": 0.63, "charge": -0.57, "hydrogen_bonds_accepted": 0, "angle_from_the_leaving_atom": 83}, {"atoms": "Si6–F9", "group": "F", "length_ang": 1.606, "bond_order": 0.62, "charge": -0.59, "hydrogen_bonds_accepted": 0, "angle_from_the_leaving_atom": 173}, {"atoms": "Si6–O10", "group": "OH", "length_ang": 1.604, "bond_order": 0.83, "charge": -0.94, "hydrogen_bonds_accepted": 0, "angle_from_the_leaving_atom": 68}], "other_changing_bonds": [{"atoms": "O5–H14", "length_ang": 1.616, "bond_order": 0.14}]}, {"point": "the products' complex", "molecules": "SiH₄O₄ + SiOF₃⁻", "free_energy_at_25_C_kJ_per_mol": {"ωB97M-V": -93.8, "PBE0-D3(BJ)": -97.1, "r²SCAN-D4": -101.0, "LC-ωPBE-D3(BJ)": -91.9, "CCSD(T)": -90.6, "ωB97M-V in C-PCM": -118.3}, "energy_without_thermal_terms_by_ωB97M-V_kJ_per_mol": -131.9, "centre": "Si6", "centre's_charge": 2.03, "centre's_neighbours": [{"atoms": "Si6–O5", "group": "OH(Si), which leaves", "length_ang": 3.594, "bond_order": 0, "charge": -0.96, "hydrogen_bonds_accepted": 0}, {"atoms": "Si6–F7", "group": "F", "length_ang": 1.61, "bond_order": 0.62, "charge": -0.59, "hydrogen_bonds_accepted": 0}, {"atoms": "Si6–F8", "group": "F", "length_ang": 1.619, "bond_order": 0.59, "charge": -0.59, "hydrogen_bonds_accepted": 0}, {"atoms": "Si6–F9", "group": "F", "length_ang": 1.61, "bond_order": 0.61, "charge": -0.59, "hydrogen_bonds_accepted": 0}, {"atoms": "Si6–O10", "group": "O", "length_ang": 1.548, "bond_order": 1.11, "charge": -1.12, "hydrogen_bonds_accepted": 1}]}], "barrier": {"at_25_C_kJ_per_mol": {"ωB97M-V": 86.7, "PBE0-D3(BJ)": 84.5, "r²SCAN-D4": 82.5, "LC-ωPBE-D3(BJ)": 91.8, "CCSD(T)": 84.9, "ωB97M-V in C-PCM": 91.3}, "range_over_the_methods_kJ_per_mol": 9.3, "that_range_as_percent_of_ωB97M-V's_barrier": 11, "by_ωB97M-V_it_runs": "from intermediate 1 to saddle 2", "its_parts_by_ωB97M-V_kJ_per_mol": {"energy_in_a_vacuum": 81.0, "the_continuum": 13.4, "zero_point_energy": -5.6, "thermal_enthalpy": 0.5, "minus_T_times_entropy": -2.6}, "the_same_rise_by_the_structures'_B3LYP-D4_kJ_per_mol": 86.3}, "rates": [{"celsius": 25, "barrier_by_ωB97M-V_kJ_per_mol": 86.7, "log10_of_the_rate_per_second_with_1_mol_per_L_of_etchant": {"ωB97M-V": -2.4, "PBE0-D3(BJ)": -2.0, "r²SCAN-D4": -1.7, "LC-ωPBE-D3(BJ)": -3.3, "CCSD(T)": -2.1, "ωB97M-V in C-PCM": -3.2}, "log10_of_the_dilute_rate_constant_from_the_separate_reactants_by_ωB97M-V_L_per_mol_s": "so high that the reactants' meeting would limit it"}, {"celsius": 80, "barrier_by_ωB97M-V_kJ_per_mol": 86.4, "log10_of_the_rate_per_second_with_1_mol_per_L_of_etchant": {"ωB97M-V": 0.1, "PBE0-D3(BJ)": 0.4, "r²SCAN-D4": 0.7, "LC-ωPBE-D3(BJ)": -0.7, "CCSD(T)": 0.3, "ωB97M-V in C-PCM": -0.6}}], "net_reaction": {"about": "That bond's reaction with the neutral reagent, between separate molecules in the continuum with no explicit water, each at 1 mol/L but for water, which is pure. Against eight measured equilibria, ωB97M-V's net reactions are 28 kJ/mol (109%) too favourable for the four in which HF replaces a borate's OH, and 6 (47%) off on average for the rest.", "smiles": "O + O[Si](O)(O)O[Si](F)(F)F >> O[Si](F)(F)F + O[Si](O)(O)O", "free_energy_at_25_C_kJ_per_mol": {"ωB97M-V": -0.7, "PBE0-D3(BJ)": -0.2, "r²SCAN-D4": -0.9, "LC-ωPBE-D3(BJ)": 1.0, "CCSD(T)": 1.4, "ωB97M-V in C-PCM": 0.6}, "energy_without_thermal_terms_by_ωB97M-V_kJ_per_mol": 16.5}, "starts_in_the_search": 11904, "series": ["Si–OSi(OH)₃, with OH or F on the centre, in which what changes is the number of F groups on the centre", "SiF–OSi(OH)₃, with F or OSi(OH)₃ on the centre, in which what changes is the number of OSi(OH)₃ groups on the centre", "SiF₃ bound to another Si through O, in which what changes is the group that leaves", "SiF₃ bound to a glass's dopant through O, in which what changes is the group that leaves", "MF₃–OM(OH)₃, in which what changes is the element M", "MF₃–OSi(OH)₃, in which what changes is the element M", "SiF₃–OSi(OH)₃ with each etchant"], "structures_ang": {"the separate cluster": ["O -0.281 1.280 1.276", "Si -0.908 -0.029 0.536", "O -2.305 0.234 -0.246", "O -1.263 -1.268 1.523", "O 0.275 -0.456 -0.522", "Si 1.671 -0.263 -1.237", "F 1.926 1.240 -1.670", "F 1.758 -1.148 -2.545", "F 2.882 -0.685 -0.307", "H -0.795 1.749 1.951", "H -2.367 0.950 -0.896", "H -0.592 -1.604 2.136"], "the reactants' complex": ["O 1.462 -1.660 1.364", "Si -0.014 -1.062 0.927", "O -0.506 0.098 1.857", "O -0.977 -2.404 0.803", "O 0.158 -0.543 -0.668", "Si 0.449 0.548 -1.757", "F 1.214 -0.084 -3.001", "F -0.867 1.198 -2.364", "F 1.367 1.744 -1.256", "O -1.078 2.399 0.722", "H 1.807 -2.415 0.864", "H -0.844 1.527 1.169", "H -1.913 -2.260 0.598", "H -0.259 2.914 0.742"], "saddle 1": ["O -0.357 -2.669 -0.275", "Si -0.895 -1.160 0.135", "O -2.400 -1.195 -0.548", "O -0.799 -0.751 1.650", "O 0.001 -0.098 -0.808", "Si 0.852 1.210 -1.048", "F 1.026 1.304 -2.648", "F 0.154 2.612 -0.753", "F 2.381 1.201 -0.599", "O 0.754 1.331 1.532", "H 0.478 -2.954 0.124", "H -2.982 -0.447 -0.353", "H 0.166 0.525 1.701", "H 1.622 1.092 1.889"], "intermediate 1": ["O 0.233 -0.485 -2.665", "Si 0.358 -0.910 -1.088", "O 1.904 -0.759 -0.570", "O -0.016 -2.503 -1.019", "O -0.636 -0.011 -0.179", "Si -0.748 0.810 1.261", "F 0.900 0.397 1.674", "F -2.361 1.211 0.960", "F -1.220 -0.062 2.571", "O -0.376 2.428 1.389", "H 0.330 0.450 -2.900", "H 1.953 -0.369 0.325", "H -0.876 -2.793 -1.358", "H 0.554 2.596 1.598"], "saddle 2": ["O -0.811 -0.455 2.822", "Si -0.368 0.105 1.323", "O -1.618 1.123 0.904", "O 0.994 1.008 1.621", "O -0.056 -0.995 0.233", "Si 0.559 -0.381 -2.191", "F -0.736 -1.257 -2.497", "F 0.085 1.072 -1.725", "F 1.125 -0.088 -3.666", "O 1.783 -1.069 -1.414", "H -1.611 -0.999 2.866", "H -1.616 1.414 -0.020", "H 0.907 1.743 2.246", "H 1.366 -1.220 -0.501"], "the products' complex": ["O -0.826 0.757 1.300", "Si -0.508 1.426 -0.169", "O -0.987 2.986 -0.296", "O -1.408 0.702 -1.336", "O 1.095 1.317 -0.378", "Si 1.026 -2.239 0.135", "F 1.573 -3.640 -0.440", "F -0.345 -2.022 -0.697", "F 0.489 -2.644 1.598", "O 2.017 -1.053 0.074", "H -1.752 0.618 1.551", "H -0.550 3.649 0.258", "H -1.333 -0.263 -1.402", "H 1.510 0.407 -0.197"]}, "run_times": ["search by a learned potential (OrbMol-v2) plus a model of solvation, 2 runs (12 to 14 atoms): 83 to 756 s each on 16 vCPUs (AMD EPYC, Intel Xeon).", "convergence of saddles, with the descents to their ends, by B3LYP-D4 in C-PCM water, in PySCF, 2 runs (14 atoms): 239 to 379 s each on 8 vCPUs (AMD EPYC, Intel Xeon).", "relaxation of the lowest candidates by B3LYP-D4 in C-PCM water, in PySCF, 3 runs (14 atoms): 230 to 559 s each on 8 vCPUs (AMD EPYC, Intel Xeon).", "vibrations by B3LYP-D4 in C-PCM water, in PySCF, 6 runs (12 to 14 atoms): 113 to 202 s each on 16 vCPUs (AMD EPYC, Intel Xeon).", "relaxation of the lowest candidates by B3LYP-D4 in C-PCM water, in PySCF, 5 runs (2 to 12 atoms): 13 to 435 s each on 4 vCPUs (AMD EPYC).", "search by a learned potential (OrbMol-v2) plus a model of solvation, 4 runs (2 to 9 atoms): 10 to 208 s each on 4 vCPUs (AMD EPYC).", "vibrations by B3LYP-D4 in C-PCM water, in PySCF, 4 runs (2 to 9 atoms): 4 to 62 s each on 4 vCPUs (AMD EPYC).", "def2-TZVPD single points in PySCF, in four functionals in SMD water, and in ωB97M-V also in C-PCM and a vacuum, 10 runs (2 to 14 atoms): 11 to 390 s each on 4 vCPUs (AMD EPYC, Intel Xeon)."]}